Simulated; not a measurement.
{"formula": "NbMnP2", "space_group": "Pnma", "property": "band gap", "method": {"name": "HSE06, without phonons or spin–orbit coupling", "program": "dft", "known_error": "In our tests HSE06 closed several narrow gaps, of up to 0.3 eV, and an optical one of 0.75 eV. A zero can also be false where the real crystal has a lower symmetry."}, "notes": ["The run keeps the crystal's symmetry, so it could miss a gap that needs orbitals or charges to order.", "The remaining notes are on the crystal's structure and ground state.", "r²SCAN can give a metal moments that are too large, or that the real one lacks, and can choose the wrong order."], "caution": "The crystal's structure or ground state is in some doubt; see the notes after the results.", "values": {"band_gap_eV": 0.0}, "structure": {"cell": {"a": 5.645, "b": 3.37, "c": 12.329}, "sites": [["Nb", "4c", -0.0013, 0.25, 0.1685], ["Mn", "4c", 0.009, 0.25, 0.4102], ["P", "4c", 0.1632, 0.25, 0.6965], ["P", "4c", 0.2045, 0.25, 0.961]], "relaxed_in": "r²SCAN", "starting_structure": "a calculated one from the Alexandria database"}, "ground_state": {"method": "r²SCAN", "program": "dft", "energy_above_hull_meV_per_atom": 42, "band_gap_eV": 0.0, "magnetic_order": "antiferromagnetic"}, "notes_on_the_results": {"notes": ["The valence and conduction bands overlap, by at least 0.29 eV.", "The remaining notes are on the crystal's structure and ground state.", "Against the structure on which the magnetic orders were first compared, the lowest one's relaxation strains the crystal by up to 1.4% and shifts atoms by up to 0.09 Å."]}, "run_times": {"this_property": ["HSE06 single point with band energies (16 atoms, 64 k-points, bands at 10 k-points, spin-polarised): 87 s on 16 vCPUs (AMD EPYC).", "HSE06 single point (16 atoms, 64 k-points, spin-polarised): 50 s on 16 vCPUs (AMD EPYC).", "Together these used 37 vCPU-minutes."]}}